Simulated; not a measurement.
{"formula": "Co3Ge", "space_group": "Fm-3m", "property": "Bader charges", "method": {"name": "r²SCAN, with Bader's analysis of the density", "program": "our DFT code", "known_error": "In our tests on over 100 crystals, our DFT code's and VASP's mean charges of an element differed by 0.01 e in the median, and by about 0.3 e at most, in perchlorates, where our DFT code's match a calculation with all the electrons."}, "notes": ["Sites are numbered by element in the order of the structure's list, and are given only where an element's atoms differ by 0.05 e or more.", "A Bader charge is not an oxidation state: in a salt it's usually smaller, and in an alloy it also counts how the atoms share the space.", "Our own script averages the atoms' charges, and gives any maximum of the density on a bond between two like atoms of a non-metal or metalloid to those atoms.", "Electrons between the atoms, as in an electride, count as an atom's unless the density has a maximum there.", "The remaining notes are on the crystal's structure and ground state.", "r²SCAN puts the magnetic metals Cr, Fe and Co too low in energy beside many of their compounds, so one that has been made can seem unstable, most of all where that element is among its competing phases.", "r²SCAN can give a metal moments that are too large, or that the real one lacks, and can choose the wrong order."], "caution": "The crystal's structure or ground state is in some doubt; see the notes after the results.", "structure": {"cell": {"a": 5.652}, "sites": [["Co", "4a", 0, 0, 0], ["Co", "8c", 0.25, 0.25, 0.25], ["Ge", "4b", 0.5, 0.5, 0.5]], "relaxed_in": "r²SCAN", "starting_structure": "a calculated one from the Open Quantum Materials Database"}, "values": {"mean_charges_e": {"Co": 0.0, "Ge": -0.01}, "charges_of_unlike_sites_e": {"Co1": 0.15, "Co2": -0.07}, "mean_basin_volumes_Å3": {"Co": 10.8, "Ge": 12.9}}, "ground_state": {"method": "r²SCAN", "program": "our DFT code", "energy_above_hull_meV_per_atom": 34, "magnetic_order": "ferromagnetic"}, "notes_on_the_results": {"notes": ["The remaining notes are on the crystal's structure and ground state.", "Learned potentials relaxed some other structures of this formula and put them higher, and DFT didn't calculate them, so one may still be lower."]}, "run_times": {"this_property": ["Our DFT code, r²SCAN single point with Bader charges (4 atoms, 17×17×17 k-mesh, spin-polarised): 33 s on 4 vCPUs (AMD EPYC)."]}}